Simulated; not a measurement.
{"formula": "V2Ru2Ga", "space_group": "Cmcm", "property": "Mössbauer parameters", "of": {"nucleus": "99Ru"}, "method": {"name": "r²SCAN", "program": "dft", "known_error": "In our tests its isomer shifts missed 11 measured ones by 0.06 mm/s on average, of a range of 1.9."}, "notes": ["The parameters are for atoms at rest. Velocities are for the γ ray of 89.4 keV. The coupling is eQVzz, for the excited level's tabulated quadrupole moment Q of +231 mb (Stone, IAEA, INDC(NDS)-0833, 2021). A site's number counts its element's sites in the structure's order.", "The hyperfine field rests on the calculated magnetic order, leaves out its orbital and dipolar parts, which can be as large, and isn't given as a value. In our tests on two oxides, with parallel spins, it was 0.9 and 2.9 times the measured one.", "The isomer shift is against Ru metal, from the density at the nucleus by a straight line that is fitted to the measured shifts of 11 sites. Four of those are complex ions, which we calculated in salts of our own choice. We haven't compared this nucleus's calculated couplings with measured ones.", "The gradients are those of the magnetic state, whose order, uneven filling of the orbitals or slight distortion can give a site a gradient or an asymmetry that the structure's symmetry forbids."], "caution": "The crystal's structure or ground state is in some doubt; see the notes after the results.", "values": {"sites": {"Ru1": {"isomer_shift_mm_per_s": -0.08, "quadrupole_coupling_mm_per_s": 0.39, "Vzz_1e21_V_per_m2": 5.06, "asymmetry": 0.04, "Vzz_axis": "along a", "contact_hyperfine_field_T": null}, "Ru2": {"isomer_shift_mm_per_s": -0.24, "quadrupole_coupling_mm_per_s": -0.31, "Vzz_1e21_V_per_m2": -4.01, "asymmetry": 0.55, "Vzz_axis": "along c", "contact_hyperfine_field_T": null}}, "mean_isomer_shift_mm_per_s": -0.16}, "structure": {"cell": {"a": 3.011, "b": 21.22, "c": 4.189}, "sites": [["V", "4c", 0, 0.0519, 0.25], ["V", "4c", 0, 0.2461, 0.25], ["Ru", "4c", 0, 0.4536, 0.25], ["Ru", "4c", 0, 0.6473, 0.25], ["Ga", "4c", 0, 0.8489, 0.25]], "relaxed_in": "r²SCAN", "starting_structure": "a calculated one from the Alexandria database"}, "ground_state": {"method": "r²SCAN", "program": "dft", "energy_above_hull_meV_per_atom": 79, "magnetic_order": "antiferromagnetic", "kind_of_order_is_decided_in_this_method": false}, "notes_on_the_results": {"notes": ["At Ru1 the calculation gives a contact hyperfine field of size 0.2 T.", "At Ru2 the calculation gives a contact hyperfine field of size 1.5 T.", "By Löwdin's projections, Ru1's d orbitals hold 7.35 electrons, and dxy + dx²−y² − (dxz + dyz)/2 − dz² is +0.04, with z along the axis of Vzz; Ru2's d orbitals hold 7.43 electrons, and dxy + dx²−y² − (dxz + dyz)/2 − dz² is −0.13, with z along the axis of Vzz. These counts move charge from anions to cations, so they compare only between sites with like neighbours, and to about 0.03 electron. A positive imbalance makes Vzz more positive, but uneven p orbitals, which aren't counted, often outweigh it.", "The remaining notes are on the crystal's structure and ground state.", "The magnetic order is undecided, since the lowest states are too close to rank with confidence. Only some starts reach its moments, and DFT often gives such a metal moments that the real one lacks, so this one's may not be real."]}, "run_times": {"this_property": ["r²SCAN single point with electric field gradients, 2 runs (10 atoms, spin-polarised): 4.2 min (1,875 k-points) and 8.2 min (3,200 k-points) on 16 vCPUs (AMD EPYC).", "r²SCAN single point (10 atoms, 720 k-points, spin-polarised): 2.2 min on 16 vCPUs (Intel Xeon).", "Together these used 3.9 vCPU-hours."]}}